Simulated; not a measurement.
{"formula": "SrNi4Sn2", "space_group": "I4/mcm", "property": "dilute substitutional solute", "of": {"solute": "Rh"}, "method": {"name": "r²SCAN supercell, relaxed in a fixed cell and corrected for its strain", "program": "dft", "known_error": "In pure non-magnetic metals, plain r²SCAN missed 22 measured heats of solution by 0.13 eV on average and up to 0.5, 32 changes of volume by 0.6 Å³ and up to 3.8, with transition metals' the worst, and 18 bindings with a vacancy by 0.07 eV and up to 0.2, and all three heats at saturation were 0.3 to 0.7 eV too high; no compound was checked."}, "notes": ["One atom of Rh took the place of one of Ni or Sn or Sr in a supercell of 56 atoms that repeats every 11.0 Å, and the atoms were relaxed in the fixed cell. Each of three unlike sites was calculated.", "The values leave out spin–orbit coupling."], "caution": "Some of these results are doubtful; see the notes after them.", "values": {"replaces": "Ni", "heat_of_solution_from_its_element_eV": -0.33, "chemical_potential_of_the_replaced_atom_for_that_heat_from_its_element_eV": 0.0, "heat_of_solution_at_saturation_eV": 0.35, "change_of_volume_Å3_per_solute_atom": 4.4}, "structure": {"cell": {"a": 7.839, "c": 7.718}, "sites": [["Sr", "4a", 0, 0, 0.25], ["Ni", "16l", 0.1345, 0.6345, 0.1615], ["Sn", "8h", 0.3392, 0.8392, 0]], "relaxed_in": "r²SCAN", "starting_structure": "a calculated one from the Materials Project"}, "ground_state": {"method": "r²SCAN", "program": "dft", "energy_above_hull_meV_per_atom": 17, "magnetic_order": "none"}, "notes_on_the_results": {"notes": ["Its heat of solution on Ni is −0.33 eV, counted from fcc Rh (space group Fm-3m), so dissolving it gives off heat. That is for the growth of the host that favours the solute most, with a chemical potential, counted from the element at 0 K, of 0.00 eV for Ni, in equilibrium with elemental Ni. The heat would be 0.58 eV on Sn and 1.54 eV on Sr, in the growth that favours each. At saturation the heat on Ni is 0.35 eV, with chemical potentials, counted from the elements at 0 K, of −0.68 eV for Rh and 0.00 eV for Ni, in equilibrium with elemental Ni, solid Ni₃Sn₂ from the Materials Project, solid SrSn from the Materials Project and solid SrNiRhSn₂ from OQMD. That heat depends on how stable solid SrNiRhSn₂ really is, for which only a predicted structure was used. The higher the heat at saturation, the less dissolves.", "With the Rh on Ni, relaxing moves the nearest atoms: 5 Ni by between 0.14 Å inwards and 0.14 Å outwards; 4 Sn by between 0.03 Å inwards and 0.11 Å outwards. The Rh ends 0.09 Å off the site, and as nearest neighbours has 5 Ni at 2.58 to 2.86 Å and 4 Sn at 2.63 to 2.70 Å. By the cell's stress and the host's bulk modulus, each atom of Rh would swell the crystal by 4.4 Å³, or 26% of a mean atom's volume. The solute is set against the supercell relaxed without it, which lies 0.05 eV under the undistorted crystal. The Rh has next to no moment.", "On Sn the Rh would change the volume by −8.5 Å³, and has 8 Ni at 2.49 to 2.56 Å. On Sr it would change the volume by −13.5 Å³, ends 0.77 Å off the site, and has 5 Ni at 2.66 to 3.11 Å and 2 Sn at 2.79 to 2.82 Å.", "No site between the atoms was calculated. Each cell was relaxed again after the Rh had been pushed 0.3 Å off its place, so that no symmetry could hold it. That lowered the cell's energy by 0.49 eV for the lone Rh on Sr, and the results above are for that form. A lower form may still have been missed. Zero-point motion and the entropy of vibrations are left out."]}, "run_times": {"this_property": ["Choice of a supercell: 2 s on 16 vCPUs (AMD EPYC).", "r²SCAN single point, 14 runs: from 11 s (14 atoms, 576 k-points) to 4.9 min (56 atoms, 144 k-points) on 16 vCPUs, summing to 26 min.", "r²SCAN relaxation in a fixed cell, 10 runs (56 atoms, 16 k-points): from 22 s (4 steps) to 2.4 min (9 steps) on 16 vCPUs, summing to 12 min.", "Together these used 10 vCPU-hours.", "Its runs, timed or not, include those on the perfect crystal, but not any shared ones behind its elements' energies and its competing phases."]}}